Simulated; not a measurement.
{"formula": "FeCo3Zn2", "space_group": "Cmmm", "property": "electric field gradients and quadrupole couplings", "method": {"name": "r²SCAN", "program": "dft", "known_error": "In our tests on 74 crystals, none a known magnet or with a U, 83 quadrupole couplings lay typically 10% from the measured ones, but small ones can be far off, and in four salts with nearly degenerate d orbitals Fe's Mössbauer splittings were mostly 1.6 to 3 times too large."}, "notes": ["The gradients are for atoms at rest. Vzz is the tensor's principal value of largest size. A coupling is the size of eQVzz/h, for the isotope's tabulated quadrupole moment Q (Stone, IAEA, INDC(NDS)-0833, 2021). A site's number counts its element's sites in the structure's order.", "The gradients are those of the magnetic state, whose order, uneven filling of the orbitals or slight distortion can give a site a gradient or an asymmetry that the structure's symmetry forbids. Where it makes a site's atoms differ, the largest is given. An NQR line leaves out the hyperfine field of that order, which would split it.", "The remaining notes are on the crystal's structure and ground state.", "r²SCAN puts the magnetic metals Cr, Fe and Co too low in energy beside many of their compounds, so one that has been made can seem unstable, most of all where that element is among its competing phases.", "r²SCAN can give a metal moments that are too large, or that the real one lacks, and can choose the wrong order."], "caution": "Some of these results are doubtful; see the notes after them.", "values": {"sites": {"Fe": {"Vzz_1e21_V_per_m2": null}, "Co1": {"Vzz_1e21_V_per_m2": -5.2, "asymmetry": 0.24, "Vzz_axis": "along b", "isotope": "59Co", "quadrupole_coupling_size_MHz": 52.8, "highest_NQR_line_MHz": 11.2}, "Co2": {"Vzz_1e21_V_per_m2": -2.42, "asymmetry": 0.85, "Vzz_axis": "along a", "isotope": "59Co", "quadrupole_coupling_size_MHz": 24.6, "highest_NQR_line_MHz": 4.86}, "Zn1": {"Vzz_1e21_V_per_m2": 2.24, "asymmetry": 0.45, "isotope": "67Zn", "quadrupole_coupling_size_MHz": 6.6, "highest_NQR_line_MHz": 1.91}, "Zn2": {"Vzz_1e21_V_per_m2": 1.61, "asymmetry": 0.75, "isotope": "67Zn", "quadrupole_coupling_size_MHz": 4.74, "highest_NQR_line_MHz": 1.31}, "Zn3": {"Vzz_1e21_V_per_m2": 0.71, "asymmetry": 0.85, "isotope": "67Zn", "quadrupole_coupling_size_MHz": 2.1, "highest_NQR_line_MHz": 0.57}}}, "structure": {"cell": {"a": 4.086, "b": 12.222, "c": 5.593}, "sites": [["Fe", "4i", 0, 0.1661, 0], ["Co", "4k", 0, 0, 0.242], ["Co", "8n", 0, 0.3317, 0.2394], ["Zn", "2b", 0.5, 0, 0], ["Zn", "2c", 0.5, 0, 0.5], ["Zn", "4j", 0, 0.1666, 0.5]], "relaxed_in": "r²SCAN", "starting_structure": "a calculated one from the Alexandria database"}, "ground_state": {"method": "r²SCAN", "program": "dft", "energy_above_hull_meV_per_atom": 111, "magnetic_order": "antiferromagnetic", "kind_of_order_is_decided_in_this_method": false}, "notes_on_the_results": {"notes": ["In 10²¹ V/m², Vzz comes out as −0.08 (asymmetry 0.37) at Fe. That isn't given as a value, since it changes much with the k-points.", "By Löwdin's projections, Co1's d orbitals hold 7.97 electrons, and dxy + dx²−y² − (dxz + dyz)/2 − dz² is −0.16, with z along the axis of Vzz; Co2's d orbitals hold 7.95 electrons, and dxy + dx²−y² − (dxz + dyz)/2 − dz² is −0.07, with z along the axis of Vzz. These counts move charge from anions to cations, so they compare only between sites with like neighbours, and to about 0.03 electron. A positive imbalance makes Vzz more positive, but uneven p orbitals, which aren't counted, often outweigh it.", "At Zn1, Zn2 and Zn3, a coarser mesh of k-points may change the gradient by up to a quarter, or by 0.04 × 10²¹ V/m² where it is small.", "Where the asymmetry is near 1, Vzz's sign and axis say little.", "The remaining notes are on the crystal's structure and ground state.", "The magnetic order is undecided, since the lowest states are too close to rank with confidence."]}, "run_times": {"this_property": ["r²SCAN single point with electric field gradients, 2 runs (24 atoms, spin-polarised): 1.7 min (288 k-points) and 4.2 min (800 k-points) on 16 vCPUs.", "r²SCAN single point (24 atoms, 288 k-points, spin-polarised): 3.0 min on 16 vCPUs (AMD EPYC).", "Together these used 2.4 vCPU-hours."]}}